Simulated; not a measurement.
{"formula": "Cs2HgI2F2", "space_group": "I4/mmm", "property": "spin–orbit splittings at the band edges", "method": {"name": "r²SCAN with spin–orbit coupling", "program": "dft", "known_error": "In our tests on 11 semiconductors with no atom heavier than tellurium, r²SCAN's split-off energies were typically 5% under the measured ones (in Carrier and Wei, arXiv:cond-mat/0403409), while its gaps are usually too narrow, and its spin splittings have had only one test against measurement (Sakano et al., arXiv:1205.3005)."}, "notes": ["The bands, and so the gap, were made self-consistent with spin–orbit coupling, with no atom moved.", "The crystal has an inversion, which with time reversal keeps every level twofold, so no band's spins are split.", "Coordinates of k are in the reciprocal axes of the conventional cell.", "The remaining notes are on the crystal's structure and ground state.", "The gap of a halide in r²SCAN+rVV10 is typically 25 to 35% too narrow, by our tests.", "With spin–orbit coupling a gap in r²SCAN+rVV10 is usually too narrow, so it needn't be nearer the real one than the gap without."], "caution": "The crystal's structure or ground state is in some doubt; see the notes after the results.", "structure": {"cell": {"a": 5.104, "c": 16.925}, "sites": [["Cs", "4e", 0, 0, 0.3941], ["Hg", "2a", 0, 0, 0], ["I", "4e", 0, 0, 0.1632], ["F", "4c", 0, 0.5, 0]], "relaxed_in": "r²SCAN+rVV10", "starting_structure": "a calculated one from the Alexandria database"}, "values": {"r²SCAN_gap_without_the_coupling_eV": 2.34, "r²SCAN_gap_with_the_coupling_eV": 2.14, "valence_top_at": "zone-boundary point k = (0, 0, 1)", "conduction_bottom_at": "Γ", "valence_spin_splitting_meV": 0, "valence_spin_splitting_coefficient_α_eV_Å": 0, "conduction_spin_splitting_meV": 0, "conduction_spin_splitting_coefficient_α_eV_Å": 0}, "ground_state": {"method": "r²SCAN+rVV10", "program": "dft", "energy_above_hull_meV_per_atom": 19, "magnetic_order": "none"}, "notes_on_the_results": {"notes": ["Without the coupling, the valence edge at the zone-boundary point k = (0.5, 0.5, 0.5) has three levels within 317 meV. With it, the second pair of levels there lies 290 meV lower than the first, and the third 484 meV lower. The closest fit to one threefold level has a split-off energy of 255 meV. That doesn't count as a value, since levels so far apart may be unrelated, and fit by chance.", "Without the coupling, the conduction edge isn't a threefold level that lies clear of the other bands, so it gets no split-off energy.", "The remaining notes are on the crystal's structure and ground state.", "The crystal lies 19 meV per atom above another structure of this formula, one from our own calculations in space group P2_1/m."]}, "run_times": {"this_property": ["r²SCAN single point, 2 runs (7 atoms): 10 s (75 k-points) and 12 s (200 k-points) on 4 vCPUs (Intel Xeon).", "r²SCAN single point with band energies, 2 runs (7 atoms, 75 k-points): 11 s (bands at 16 k-points) and 15 s (bands at 50 k-points) on 4 vCPUs (Intel Xeon).", "r²SCAN+SOC single point with band energies (7 atoms, 75 k-points, with a search for the band edges over many further k-points): 8 s on 16 vCPUs (Intel Xeon).", "Together these used 5.3 vCPU-minutes."]}}